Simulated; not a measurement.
{"formula": "Ba8Au5Ge", "space_group": "I-4", "property": "Bader charges", "method": {"name": "r²SCAN, with Bader's analysis of the density", "program": "our DFT code", "known_error": "In our tests on over 100 crystals, our DFT code's and VASP's mean charges of an element differed by 0.01 e in the median, and by about 0.3 e at most, in perchlorates, where our DFT code's match a calculation with all the electrons."}, "notes": ["Sites are numbered by element in the order of the structure's list, and are given only where an element's atoms differ by 0.05 e or more.", "A Bader charge is not an oxidation state: in a salt it's usually smaller, and in an alloy it also counts how the atoms share the space.", "Our own script averages the atoms' charges, and gives any maximum of the density on a bond between two like atoms of a non-metal or metalloid to those atoms.", "Electrons between the atoms, as in an electride, count as an atom's unless the density has a maximum there.", "The values leave out spin–orbit coupling."], "values": {"mean_charges_e": {"Ba": 1.16, "Au": -1.45, "Ge": -1.97}, "charges_of_unlike_sites_e": {"Au1": -1.56, "Au2": -1.43}, "mean_basin_volumes_Å3": {"Ba": 31.0, "Au": 43.9, "Ge": 46.0}}, "structure": {"cell": {"a": 10.127, "c": 10.007}, "sites": [["Ba", "8g", 0.0622, 0.1856, 0.3111], ["Ba", "8g", 0.061, 0.3169, 0.9503], ["Au", "2a", 0, 0, 0], ["Au", "8g", 0.113, 0.2525, 0.6283], ["Ge", "2c", 0, 0.5, 0.25]], "relaxed_in": "r²SCAN", "starting_structure": "a calculated one from the Alexandria database"}, "ground_state": {"method": "r²SCAN", "program": "our DFT code", "energy_above_hull_meV_per_atom": 39, "magnetic_order": "none"}, "run_times": {"this_property": ["Our DFT code, r²SCAN single point with Bader charges (14 atoms, 192 k-points): 16 s on 16 vCPUs (AMD EPYC)."]}}